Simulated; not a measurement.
{"what": "The passage of one Ir atom through monolayer 1H-TaS₂ with one Ta vacancy.", "series": ["Metals through monolayer 1H-TaS₂ with one Ta vacancy (the metal changes)", "Ir through openings in monolayer 1H-TaS₂ (the opening changes)", "Ir through sheets with one metal vacancy (the sheet changes)"], "method": "Plane-wave PAW DFT in our DFT code, with a smooth cutoff about 570 eV, Gaussian smearing of 0.1 eV, a dipole correction and a search for lower electronic states at each minimum and top. Structures, and every value that names no other method, are from rev-vdW-DF2 on a shifted 2×2 k-mesh, at its own lattice constant. The values of r²SCAN+rVV10, RPBE are single points at those structures, and not their own minima or saddles. RPBE has no dispersion. In our tests r²SCAN+rVV10 made cells of this sheet magnetic with no guest, which is probably false and makes that method's values noisy. Each value under energies includes the change that rev-vdW-DF2 gave on a shifted 4×4 k-mesh. The periodic cell is neutral, with one guest, and the sheet free-standing, with no substrate, metal film or field. Energies are static, with no zero-point or thermal terms, and with collinear spin and no spin–orbit coupling.", "search": "The learned potential PET-MAD-S 1.6 proposed the structures: it dropped the atom on up to ten spots of each face (or of one, where they're alike) and put it at 16 random places in the sheet, all within 2.5 Å of the defect's middle. The minima and tops given here were then relaxed in rev-vdW-DF2, with every atom free and the cell fixed, the tops by a climbing elastic band. The atom was also dropped into the widest channel, and straight over the potential's best landing, in rev-vdW-DF2 itself. The path is the lowest over all those hops, which may be joined through copies by symmetry. Hops that looked far lower than the highest weren't climbed. No path was tried on which the atom stays behind in place of one of the sheet's, so a lower route may exist.", "lab_check": "The barriers are unchecked, as we found no measured one for a metal's passage through a known opening. Against related measurements, mostly on supported sheets or bulk crystals, r²SCAN+rVV10 missed two of our marks. Taking a top under the free atom's energy plus 0.3 eV as passable, it gave 4 of 5 reported outcomes (3 of them inferred with DFT's help), but not the only one that was blocked, Au at bilayer silica. For K on graphene it gave a binding 46% (0.46 eV) stronger, and a height just over 7% lower, than those on graphite, against marks of 25% and 7%. It met our marks on 6 bond lengths in graphene's holes (1.2% off on average; 4 are EXAFS fits of N-doped carbon powders) and on adatoms' sites and magnetism (5 of 6 right, but not Co's site).", "known_errors": "The search can miss a lower path or minimum. A second one, with other random starts and twice the effort, moved 5 of 58 random cases' barriers by over 0.1 eV: one down by 0.4 eV (53%), and four up by 8 to 14%. Another learned potential led DFT to a barrier over 0.1 eV lower in 2 of 27 (by 4 to 5%), and to such a deeper minimum in 1 of 28 (by 7% of its binding). Cells about twice as large moved 10 barriers by 0.05 eV on average (1.5% of their mean, but 45% of the smallest), and their binding energies by up to 7%, though the cases that depend most on the k-mesh weren't among them. In 4 cases VASP, on the same structures, differed by up to 0.02 eV in the barrier (at most 8%) and up to 0.13 eV in the binding energy (29% of that one).", "definitions": "A minimum counts if the guest has pulled none of the sheet's atoms from its place and lies within 3.3 Å of the defect's axis, or else only where no other was found. A landing is the lowest such one that an atom dropped from that side relaxed into, which can lie within the sheet, or at which the proposed paths stopped at over 2.1 Å from the middle on that side, if the way from there has the same top. A barrier is the path's top over that landing, so it leaves out the energy to get away again afterwards. The binding energy is the free atom's and the empty sheet's, less that of the deepest minimum that counts, which needn't lie on the path. A height is over the sheet's middle plane, as that lies about the atom. The solid metal is fcc Ir.", "empty_sheet": {"cell": "S32Ta15", "unstrained_lattice_constant_A": 3.325, "faces_are_alike": true, "widest_straight_channel_radius_to_the_nuclei_A": 1.86, "cell_moment_muB": {"rev-vdW-DF2": 0.0, "r²SCAN+rVV10": 0.96, "RPBE": 0.0}, "work_function_of_the_upper_face_eV": 5.86, "about": "This is the lowest form that was found from starts near the plain cut. One whose atoms have hopped to other sites could be lower.", "largest_move_as_the_opening_relaxed_A": 0.86}, "free_atom_moment_muB": {"rev-vdW-DF2": 3.0, "r²SCAN+rVV10": 3.0, "RPBE": 3.0}, "outcome": "A trap lies on the path, out of which the atom has to climb about 4.4 eV in rev-vdW-DF2, more than the barrier from above. In rev-vdW-DF2 the opening holds the atom 6.0 eV more tightly than the perfect sheet does, so getting away costs more than passing.", "energies": {"barrier_from_above_eV": {"rev-vdW-DF2": 0.01, "r²SCAN+rVV10": 0.02, "RPBE": 0.03}, "binding_energy_eV": {"rev-vdW-DF2": 11.71, "r²SCAN+rVV10": 11.75, "RPBE": 10.57}, "top_over_the_free_atom_eV": {"rev-vdW-DF2": -7.27, "r²SCAN+rVV10": -7.03, "RPBE": -6.17}, "top_over_the_deepest_minimum_eV": {"rev-vdW-DF2": 4.44, "r²SCAN+rVV10": 4.72, "RPBE": 4.4}, "deepest_minimum_over_the_solid_metal_eV": {"rev-vdW-DF2": -4.0}, "top_over_the_solid_metal_eV": {"rev-vdW-DF2": 0.44}, "deepest_minimum_over_an_adatom_on_the_perfect_sheet_eV": {"rev-vdW-DF2": -6.03, "r²SCAN+rVV10": -6.61, "RPBE": -6.09}, "top_over_an_adatom_on_the_perfect_sheet_eV": {"rev-vdW-DF2": -1.58, "r²SCAN+rVV10": -1.89, "RPBE": -1.69}}, "agreement": {"barrier_from_above": "The 3 functionals span 0.02 eV, and agree on the sign.", "binding_energy": "The 3 functionals span 1.18 eV (10% of rev-vdW-DF2's value), and agree on the sign.", "top_over_the_free_atom": "The 3 functionals span 1.10 eV (15% of rev-vdW-DF2's value), and agree on the sign."}, "landing_from_above": {"height_A": 1.41, "nearest_neighbours_A": {"S": [2.27, 2.27, 2.31, 2.54], "Ta": [2.89, 2.89]}, "guest_hirshfeld_moment_muB": 0.0, "guest_bader_charge_e": 0.17, "sheet_bonds_opened": ["S–S from 2.13 to 3.44 Å"], "largest_move_of_a_sheet_atom_A": 1.38, "cell_moment_muB": {"rev-vdW-DF2": 0.0, "r²SCAN+rVV10": 1.5, "RPBE": 0.0}, "work_function_of_the_upper_face_eV": 5.84}, "deepest_minimum": {"height_A": 0.0, "nearest_neighbours_A": {"S": [2.42, 2.42, 2.43, 2.43, 2.43, 2.43], "Ta": [3.31, 3.31, 3.32, 3.32, 3.32, 3.32]}, "guest_hirshfeld_moment_muB": 0.0, "guest_bader_charge_e": 0.28, "sheet_bonds_opened": ["S–S from 2.12 to 3.08 Å", "S–S from 2.13 to 3.07 Å"], "largest_move_of_a_sheet_atom_A": 0.82, "cell_moment_muB": {"rev-vdW-DF2": 0.0, "r²SCAN+rVV10": 0.34, "RPBE": 0.55}, "work_function_of_the_upper_face_eV": 5.99}, "top_of_the_path": {"height_A": 1.29, "nearest_neighbours_A": {"S": [2.27, 2.27, 2.31, 2.56], "Ta": [2.88, 2.88]}, "guest_hirshfeld_moment_muB": 0.0, "guest_bader_charge_e": 0.17, "sheet_bonds_opened": ["S–S from 2.13 to 3.44 Å"], "largest_move_of_a_sheet_atom_A": 1.38, "cell_moment_muB": {"rev-vdW-DF2": 0.0, "r²SCAN+rVV10": 1.59, "RPBE": 0.0}, "work_function_of_the_upper_face_eV": 5.84, "energy_of_bending_the_sheet_alone_eV": 0.85}, "path": {"about": "From above to below, in rev-vdW-DF2, without the finer mesh. Energies count from the landing from above, and the images' include the smearing's entropy.", "steps": [{"minimum_eV": 0.0, "height_A": 1.41, "nearest_neighbours_A": {"S": [2.27, 2.27, 2.31, 2.54], "Ta": [2.89, 2.89]}}, {"hop": "climbed", "top_eV": 0.01, "images_height_A": [1.41, 1.29, 0.37, 0.24, 0.0], "images_eV": [0.0, 0.01, -2.45, -2.97, -4.44], "images_cell_moment_muB": [0, 0, 0, 0, 0]}, {"minimum_eV": -4.44, "height_A": 0.0, "nearest_neighbours_A": {"S": [2.42, 2.42, 2.43, 2.43, 2.43, 2.43], "Ta": [3.31, 3.31, 3.32, 3.32, 3.32, 3.32]}}, {"hop": "a copy of another by symmetry", "top_eV": 0.01, "images_height_A": [-0.0, -0.24, -0.37, -1.29, -1.41], "images_eV": [-4.44, -2.97, -2.45, 0.01, 0.0], "images_cell_moment_muB": [0, 0, 0, 0, 0]}, {"minimum_eV": 0.0, "height_A": -1.41, "nearest_neighbours_A": {"S": [2.27, 2.27, 2.31, 2.54], "Ta": [2.89, 2.89]}}], "crosses_this_far_from_the_axis_A": 0.0}, "structures": {"about": "Cartesian positions in Å, from rev-vdW-DF2, of the guest and of 24 of the sheet's atoms about its way.", "cell": [[13.302, 0.0, 0.0], [-6.651, 11.52, 0.0], [0.0, 0.0, 17.0]], "empty": ["S 1.64 -0.95 1.35", "S 1.39 -0.86 -0.76", "Ta -1.85 3.03 -0.14", "S -0.05 1.65 0.78", "S 0.00 1.89 -1.33", "S -1.63 4.79 1.53", "S -1.68 4.91 -1.66", "Ta 1.71 -3.12 0.14", "Ta 3.54 0.04 0.10", "Ta 1.81 3.04 -0.10", "S 3.31 1.97 1.58", "S 3.36 1.88 -1.58", "S 1.63 4.79 1.55", "S -4.95 -0.94 1.52", "S -5.04 -0.95 -1.57", "S -3.30 -3.82 -1.52", "Ta -3.27 -0.07 -0.10", "S -1.78 -1.04 1.64", "S -1.80 -1.02 -1.65", "S -3.28 1.90 1.48", "S -3.36 1.91 -1.67", "Ta -1.69 -2.81 0.10", "S -0.03 -3.86 1.66", "S 0.01 -3.79 -1.48"], "landing_from_above": ["Ir -0.80 0.46 1.46", "S 1.14 -0.66 0.88", "S 1.53 -0.88 -1.22", "Ta -1.49 2.91 0.08", "S 0.16 2.48 1.86", "S 0.07 2.00 -1.54", "S -1.69 4.89 1.55", "S -1.67 4.80 -1.54", "Ta 1.59 -3.06 -0.03", "Ta 3.45 0.15 -0.03", "Ta 1.63 2.97 -0.07", "S 3.32 1.96 1.56", "S 3.36 1.95 -1.62", "S 1.73 4.87 1.53", "S -5.08 -0.98 1.55", "S -4.99 -0.95 -1.54", "S -3.35 -3.90 -1.62", "Ta -3.26 -0.16 0.07", "S -2.07 -1.38 1.86", "S -1.70 -1.06 -1.54", "S -2.98 1.72 1.75", "S -3.21 1.85 -1.43", "Ta -1.75 -2.90 -0.07", "S -0.04 -3.85 1.56", "S -0.01 -3.88 -1.62"], "deepest_minimum": ["Ir 0.00 0.00 0.00", "S 1.63 -0.94 1.54", "S 1.62 -0.94 -1.54", "Ta -1.66 2.87 0.00", "S 0.00 1.88 1.54", "S 0.00 1.88 -1.54", "S -1.66 4.79 1.57", "S -1.66 4.79 -1.57", "Ta 1.65 -2.87 0.00", "Ta 3.31 0.01 0.00", "Ta 1.67 2.87 0.00", "S 3.31 1.91 1.56", "S 3.31 1.91 -1.56", "S 1.66 4.79 1.56", "S -4.98 -0.96 1.56", "S -4.98 -0.96 -1.56", "S -3.32 -3.83 -1.57", "Ta -3.32 0.01 0.00", "S -1.63 -0.94 1.53", "S -1.63 -0.94 -1.53", "S -3.31 1.91 1.56", "S -3.31 1.91 -1.56", "Ta -1.65 -2.88 0.00", "S 0.00 -3.82 1.57", "S 0.00 -3.82 -1.57"], "top_of_the_path": ["Ir -0.78 0.45 1.33", "S 1.17 -0.68 0.82", "S 1.56 -0.90 -1.26", "Ta -1.50 2.94 0.06", "S 0.12 2.47 1.88", "S 0.06 1.99 -1.53", "S -1.70 4.90 1.56", "S -1.67 4.82 -1.55", "Ta 1.60 -3.08 -0.06", "Ta 3.47 0.15 -0.06", "Ta 1.62 2.96 -0.05", "S 3.31 1.95 1.56", "S 3.35 1.97 -1.63", "S 1.72 4.87 1.55", "S -5.09 -0.98 1.56", "S -5.01 -0.97 -1.55", "S -3.35 -3.90 -1.60", "Ta -3.29 -0.17 0.06", "S -2.07 -1.34 1.87", "S -1.69 -1.05 -1.53", "S -2.98 1.72 1.72", "S -3.20 1.85 -1.44", "Ta -1.75 -2.88 -0.05", "S -0.03 -3.84 1.56", "S -0.03 -3.88 -1.63"]}, "run_times": ["relaxation with rev-vdW-DF2 in our DFT code (3 atoms): 9 s on 8 vCPUs (AMD EPYC).", "starting structures, relaxed by the learned potential PET-MAD-S 1.6 (47 atoms): 48 s on 4 vCPUs (AMD EPYC).", "rev-vdW-DF2 relaxations in our DFT code, with searches for lower electronic states, 26 runs (47 to 48 atoms): 83 to 1,085 s each on 16 vCPUs (AMD EPYC, Intel Xeon).", "a search for resting places and paths, by the learned potential PET-MAD-S 1.6 (48 atoms): 116 s on 8 vCPUs (AMD EPYC).", "rev-vdW-DF2 climbing elastic band in our DFT code, with a search for lower electronic states at its top (48 atoms): 579 s on 16 vCPUs (AMD EPYC).", "single points in our DFT code, with searches for lower electronic states, by rev-vdW-DF2, r²SCAN+rVV10, RPBE, 5 runs (1 to 48 atoms): 171 to 2,684 s each on 16 vCPUs (AMD EPYC, Intel Xeon).", "single points in our DFT code, with searches for lower electronic states, by rev-vdW-DF2 (47 atoms): 189 s on 16 vCPUs (AMD EPYC).", "rev-vdW-DF2 relaxation of the solid metal in our DFT code (1 atoms): 10 s on 8 vCPUs (AMD EPYC)."]}